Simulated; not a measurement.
{"formula": "TiWB2", "space_group": "Amm2", "property": "relaxed structure and formation energy", "method": {"name": "r²SCAN", "program": "our DFT code", "known_error": "On alloys and other crystals with few anions or none in our tests, it missed measured formation enthalpies by 0.05 eV per atom and volumes by 1.5% on average. Its competing phases and elements may have used any of our builds. Put on one zero, their energies agreed within 0.13 meV per atom in nine of ten, but about one magnetic run in fifty ended in another state."}, "notes": ["A learned potential took the relaxation's first steps, and DFT finished it. No distortion of lower symmetry was looked for, except any that an order of spins or orbitals brings, so the crystal may be unstable against one.", "The values with spin–orbit coupling rest on a further run, with no atom moved. All the others leave it out. In our tests on six compounds, our DFT code and VASP differed by 0.01 eV per atom on average in the coupling's effect on the formation energy.", "The hull is built from a list of measured and predicted phases of these elements, in the same method. Most of those were relaxed by a learned potential and then loosely by DFT, which in a few left the potential's cell as it was.", "In our tests the cohesive energies of 22 transition metals missed by 0.4 eV per atom on average, and a compound carries its elements' errors in proportion.", "The states at the Fermi level are averaged over about 0.1 eV.", "A label such as B1 counts that element's sites, in the structure's order.", "The formation energy is relative to ω-Ti (lower in r²SCAN than its usual form), bcc W and α-rhombohedral B.", "Our list of phases has no other structure of this formula, so none was compared.", "The relaxed crystal is itself among the listed phases, one from the Materials Project."], "values": {"formation_energy_eV_per_atom": -0.825, "energy_above_hull_meV_per_atom": 11, "cohesive_energy_eV_per_atom": 7.08, "band_gap_eV": 0.0, "states_at_fermi_level_per_eV_per_atom": 0.18, "unenhanced_sommerfeld_coefficient_mJ_per_K2_per_mol_of_atoms": 0.43, "density_g_per_cm3": 10.27, "volume_Å3_per_atom": 10.24, "magnetic_order": "none", "formation_energy_with_spin_orbit_eV_per_atom": -0.813, "band_gap_with_spin_orbit_eV": 0.0, "states_at_fermi_level_with_spin_orbit_per_eV_per_atom": 0.18, "dimensions_of_bonding": 3, "is_polar": true, "nearest_neighbours_Å": {"B–B": 1.84, "Ti–B": 2.32, "W–B": 2.32}, "neighbours": {"Ti": "7 B (4 at 2.32, 2 at 2.35 and 1 at 2.46 Å), 6 W (4 at 2.81 and 2 at 2.90 Å) and 4 Ti (2 at 3.07 and 2 at 3.17 Å)", "W": "7 B (4 at 2.32, 2 at 2.35 and 1 at 2.46 Å), 6 Ti (4 at 2.81 and 2 at 2.90 Å) and 4 W (2 at 3.07 and 2 at 3.17 Å)", "B1": "2 B at 1.84 Å (113° apart), 4 W at 2.32 Å and 3 Ti (2 at 2.35 and 1 at 2.46 Å)", "B2": "2 B at 1.84 Å (113° apart), 4 Ti at 2.32 Å and 3 W (2 at 2.35 and 1 at 2.46 Å)"}, "lowest_mixture_of_other_formulas": [{"formula": "TiB2", "space_group": "P6/mmm", "share_of_atoms": 0.75, "formation_energy_eV_per_atom": -1.115, "structure_is_from": "the Materials Project"}, {"formula": "W", "share_of_atoms": 0.25}], "energy_above_that_mixture_meV_per_atom": 11}, "structure": {"cell": {"a": 3.072, "b": 3.171, "c": 8.407}, "sites": [["Ti", "2a", 0, 0, 0], ["W", "2b", 0.5, 0, 0.2929], ["B", "2a", 0, 0, 0.707], ["B", "2b", 0.5, 0, 0.5861]], "relaxed_in": "r²SCAN", "before_relaxation": {"source": "a calculated one from the Materials Project", "space_group": "Amm2", "cell": {"a": 3.074, "b": 3.176, "c": 8.407}, "sites": [["Ti", "2a", 0, 0, 0], ["W", "2b", 0.5, 0, 0.2932], ["B", "2a", 0, 0, 0.7073], ["B", "2b", 0.5, 0, 0.5862]]}}, "notes_on_the_results": {"notes": ["No lower state came from starting with parallel spins.", "Its electrons could fill whole bands, but these overlap the next by at least 1.42 eV."]}, "run_times": {"relaxation_and_ground_state": ["The learned potential PET-MAD, first guess at the structure, which DFT may not use (4 atoms): 14 s on 4 vCPUs (Intel Xeon).", "Our DFT code, r²SCAN single point, 4 runs (4 atoms): from 5 s to 9 s (both of those: 864 k-points, spin-polarised, light settings) on 4 vCPUs, summing to 28 s.", "Our DFT code, r²SCAN relaxation, 2 runs (4 atoms): 13 s (864 k-points, 6 steps) and 97 s (5,400 k-points, 5 steps) on 4 vCPUs.", "Our DFT code, r²SCAN single point with band energies (4 atoms, 1,056 k-points, bands at 775 k-points): 14 s on 4 vCPUs (Intel Xeon Platinum 8375C).", "Our DFT code, r²SCAN single point with density of states (4 atoms, 4,000 k-points): 23 s on 4 vCPUs (AMD EPYC).", "Our DFT code, r²SCAN+SOC single point with density of states (4 atoms, 4,000 k-points): 2.6 min on 4 vCPUs (Intel Xeon Platinum 8259CL).", "Together these used 23 vCPU-minutes."]}}